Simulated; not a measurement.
{"formula": "Dy(SO4)F", "space_group": "Pnma", "property": "band gap", "method": {"name": "HSE06, without phonons or spin–orbit coupling", "program": "our DFT code"}, "notes": ["HSE06's band edges were sought on its k-mesh, at points where the ground state's bands lie at or near their edges, and where its own levels pointed to a narrower gap. So a place that symmetry doesn't fix is usually taken from those bands, and is only rough.", "Real 4f levels can lie within the gap, and absorb light below it.", "Coordinates of k are in the reciprocal axes of the conventional cell.", "The remaining notes are on the crystal's structure and ground state.", "Dy is calculated as trivalent, with its 4f electrons held in the core, so their moment and levels are left out. Its PAW file is pslibrary's, regenerated with an added f projector that was set by agreement with VASP."], "values": {"band_gap_eV": 8.17, "gap_type": "indirect", "valence_top_at": "Γ", "conduction_bottom_at": "near k = (0, 0.33, 0)", "least_direct_gap_eV": 8.23, "least_direct_gap_at": "near k = (0, 0.2, 0)"}, "structure": {"cell": {"a": 8.309, "b": 6.929, "c": 6.365}, "sites": [["Dy", "4c", 0.0513, 0.25, 0.1498], ["S", "4c", 0.406, 0.25, 0.8133], ["O", "4c", 0.0184, 0.25, 0.5113], ["O", "4c", 0.239, 0.25, 0.8806], ["O", "8d", 0.0622, 0.5814, 0.1721], ["F", "4c", 0.2916, 0.25, 0.2974]], "relaxed_in": "r²SCAN", "starting_structure": "a guess, made by putting other elements into another crystal's structure, and relaxing or resizing it with learned potentials"}, "ground_state": {"method": "r²SCAN", "program": "our DFT code", "energy_above_hull_meV_per_atom": 0, "band_gap_eV": 6.94, "magnetic_order_without_4f_moments": "none"}, "notes_on_the_results": {"on_the_method": {"known_error": "In our tests on 19 crystals other than halides to which it gave over 6 eV, HSE06 missed the measured gap, mostly an edge of absorption, by 0.65 eV on average, and was usually too narrow."}}, "run_times": {"this_property": ["Our DFT code, HSE06 single point with band energies (28 atoms, 3×3×3 k-mesh, bands at 8 k-points): 8.7 min on 16 vCPUs (Intel Xeon)."]}}